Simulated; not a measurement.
{"fragment": "Cl2", "formula": "Cl2", "face": "Cu(111)", "about": "Part of a network of reactions for the thermal atomic layer deposition of Cu on itself. The slab was cut from the crystal at rev-vdW-DF2's lattice (a = 3.608 Å), and is 6.2 Å thick, with its lowest 50% of atoms held. In rev-vdW-DF2's tests of this slab with Cl, CO and an adatom, a finer k-mesh than the energies' moved an energy of adsorption by up to 0.02 eV (1.4%), a wider cell (where the site was the same) by 0.03 eV (2.2%), and more held layers by 0.04 eV (3.0%), where the percentages are of those energies' mean size.", "method": "Plane-wave PAW DFT. rev-vdW-DF2 made the structures and vibrations, from starts that learned potentials proposed, and r²SCAN+rVV10, optB88-vdW and RPBE are single points on those structures. optB88-vdW is close kin to rev-vdW-DF2, so their agreement shows little, and RPBE has no dispersion, so it binds large fragments too weakly. A star marks what is adsorbed. Each fragment is alone in its cell on a clean face, where a film that grows is crowded and rough. Energies are electronic, with no zero-point energy unless they say so. The slab is Cu64, with its lowest 32 atoms held, in a cell of 0.90 nm² by 20 Å, with a dipole correction. Its k-mesh is 2×2 shifted for structures and 4×4 shifted for energies, which are extrapolated from a Gaussian smearing of 0.2 eV. Each energy had a search for lower electronic states. rev-vdW-DF2's also tested for a magnet, and the other methods have spin only where it found one. Free molecules and solids were relaxed in rev-vdW-DF2 too, in cells and meshes of their own, and each method has one cutoff for them and the slab. Atoms count as bonded within 1.22 times the sum of their covalent radii plus 0.1 Å, and hollows of different stacking aren't told apart. Wavenumbers are with the slab held still, so by the reduced mass the stretch of a bond to one of its atoms is too low, by up to about half where that atom is much the lighter.", "search": "The learned potential PET-MAD relaxed 40 starts, which were made by docking it at random sites. Another learned potential relaxed 48 more starts. DFT relaxed 2 of the proposed structures.", "known_errors": ["Against 9 binding energies of H, O and small molecules on Ru, Rh and Ir, derived from measurements, the mean absolute error was 0.33 eV (29% of the mean size) in rev-vdW-DF2, 0.49 (43%) in r²SCAN+rVV10, 0.33 (29%) in optB88-vdW and 0.29 (25%) in RPBE. In rev-vdW-DF2, all of them were too strong. RPBE's error is mostly that of NH₃ and two alkanes, which it binds too weakly or not at all. In rev-vdW-DF2, 7 differences between them of over 0.2 eV (0.61 on average) were 25% off, and 100% had the right sign. So rev-vdW-DF2 missed our pass mark (0.2 eV and 25%, with differences under 50% off and 85% right in sign). Trends between faces are barely tested. No measured case had a halogen, a precursor or a large ligand, or was on Mo or a compound.", "A random 75 early fragments were searched again, about three times as hard and from another seed. In rev-vdW-DF2 that found a state over 0.1 eV lower (3% of a mean formation energy) in 6 of them, by at most 0.8 eV. The larger ones among them had had about 50 to 65 starts on PET-MAD, where later ones have 112."], "first_starts_that_became_something_else_on_PET-MAD": {"2 Cl*": 40}, "outcome": "No minimum was found in which it stays whole. In rev-vdW-DF2 the lowest of its starts relaxed to 2 Cl*.", "run_times": ["a search for a fragment's poses with the learned potential PET-MAD (66 atoms): 166 s on 16 vCPUs (Intel Xeon).", "relaxations with a learned potential, and not DFT (66 atoms): 7 s on one shared H100.", "rev-vdW-DF2 relaxation of a slab, 3 runs (64 to 66 atoms): 33 to 73 s each on 16 vCPUs (AMD EPYC, Intel Xeon).", "rev-vdW-DF2 single point on a slab, with a search for lower electronic states, 2 runs (64 atoms): 17 to 555 s each on 16 vCPUs (AMD EPYC, Intel Xeon).", "r²SCAN+rVV10 single point on a slab, with a search for lower electronic states (64 atoms): 232 s on 16 vCPUs (Intel Xeon).", "optB88-vdW single point on a slab, with a search for lower electronic states (64 atoms): 35 s on 16 vCPUs (AMD EPYC).", "RPBE single point on a slab, with a search for lower electronic states (64 atoms): 31 s on 16 vCPUs (AMD EPYC)."]}